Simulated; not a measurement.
{"formula": "TiB", "space_group": "Pnma", "property": "relaxed structure and ground state", "method": {"name": "RPBE", "program": "dft", "in_general": "The crystal is relaxed with density functional theory in a plane-wave PAW code, using RPBE, a GGA functional, with spin. DFT starts from a learned potential's guess (PET-MAD or PET-OMat) where that lies near the starting structure, and from the starting structure too where the guess goes far. A few collinear magnetic orders are tried wherever a moment survives, and the relaxation keeps the starting symmetry unless such an order lowers it. All this is at 0 K, for perfectly ordered crystals, without zero-point energy, spin–orbit coupling, a Hubbard U or long-range dispersion forces."}, "values": {"volume_Å3_per_atom": 10.86, "density_g_per_cm3": 4.49, "formation_energy_eV_per_atom": -0.823, "band_gap_eV": 0.0, "magnetic_order": "none"}, "structure": {"cell": {"a": 6.153, "b": 3.071, "c": 4.598}, "sites": [["Ti", "4c", 0.1776, 0.25, 0.1225], ["B", "4c", 0.0299, 0.25, 0.5988]], "relaxed_in": "RPBE", "starting_structure": "a measured one from the Crystallography Open Database", "before_relaxation": {"space_group": "Pnma", "cell": {"a": 6.12, "b": 3.06, "c": 4.56}, "sites": [["Ti", "4c", 0.177, 0.25, 0.123], ["B", "4c", 0.029, 0.25, 0.603]]}}, "measured": ["Measured at an unlisted temperature: a = 6.120 Å, b = 3.060 Å and c = 4.560 Å (Wyckoff, Crystal Structures, volume 1, 1963; COD 9008946). The relaxed volume is 1.7% larger. In the measured cell, the relaxed fractional coordinates put every atom within 0.02 Å of its measured place."], "notes_on_the_results": {"notes": ["Relaxed TiB: space group Pnma, 8 atoms in the primitive cell, 10.86 Å³ per atom, 4.49 g/cm³", "Neighbours: Ti has 7 B (5 at 2.37, 1 at 2.39 and 1 at 2.57 Å) and 10 Ti (6 at 2.90, 2 at 3.07 and 2 at 3.29 Å). B has 2 B at 1.82 Å (115° apart) and 7 Ti (5 at 2.37, 1 at 2.39 and 1 at 2.57 Å).", "Formation energy: −0.823 eV per atom, from hcp Ti (space group P6_3/mmc) and α-rhombohedral B (space group R-3m).", "Magnetism: no moments. No lower state came from starting with parallel spins.", "Band gap (RPBE): none, so it is a metal. The density of states at the Fermi level, averaged over about 0.1 eV, is 0.51 per eV per atom."]}, "run_times": {"this_calculation": ["RPBE single point, 5 runs (8 atoms): from 4 s (108 k-points, spin-polarised) to 11 s (360 k-points, spin-polarised, light settings) on 4 vCPUs (AMD EPYC), summing to 33 s.", "RPBE relaxation (8 atoms, 432 k-points, 6 steps): 8 s on 4 vCPUs (AMD EPYC).", "RPBE single point with band energies (8 atoms, 500 k-points, bands at 405 k-points): 8 s on 4 vCPUs (AMD EPYC).", "Together these used 3.3 vCPU-minutes."]}}